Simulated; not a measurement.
{"formula": "Ca6IrAu2", "space_group": "P2_1/c", "property": "plasma frequency and Fermi velocity", "method": {"name": "r²SCAN", "program": "The DFT code and BoltzTraP2 26.3.1", "known_error": "In our tests on 28 metals, its plasma frequencies missed the measured ones by 13% in the median and were mostly too high, most of all in the magnets Fe and FeSn, at 1.7 and 2.6 times the measured."}, "notes": ["BoltzTraP2 interpolated the bands from 826 irreducible k-points. The sums over the Fermi surface are at 300 K, without spin–orbit coupling. The plasma frequency is Drude's, unscreened. All electrons are taken to have one mean free path λ, which isn't calculated. Correlations that make electrons heavier are left out."], "structure": {"cell": {"a": 6.927, "b": 7.832, "c": 12.154, "beta": 124.48}, "sites": [["Ca", "4e", 0.0941, 0.1871, 0.4363], ["Ca", "4e", 0.2666, 0.6657, 0.4342], ["Ca", "4e", 0.3955, 0.0392, 0.251], ["Ir", "2a", 0, 0, 0], ["Au", "4e", 0.1928, 0.1178, 0.7402]], "relaxed_in": "r²SCAN", "starting_structure": "a calculated one from the Alexandria database"}, "values": {"plasma_frequency_eV": 2.32, "rms_fermi_velocity_1e5_m_per_s": 3.67, "resistivity_times_mean_free_path_1e-16_ohm_m2": 36.3, "lowest_plasma_frequency_eV": 1.79, "highest_plasma_frequency_eV": 2.65, "resistivity_times_mean_free_path_along_best_axis_1e-16_ohm_m2": 28.6, "resistivity_times_mean_free_path_along_worst_axis_1e-16_ohm_m2": 57.1}, "ground_state": {"method": "r²SCAN", "program": "dft", "energy_above_hull_meV_per_atom": 56, "magnetic_order": "none"}, "notes_on_the_results": {"notes": ["The plasma frequency is 2.65 eV along b, 2.43 normal to the bc plane and 1.79 along c, with a root mean square of 2.32. On their own k-mesh, these sums have 0.46 states per eV and atom at the Fermi level.", "The resistivity times λ is 28.6 × 10⁻¹⁶ Ω m² along b, 33.1 at 10° from the normal to the bc plane and 57.1 at 10° from c, with a harmonic mean of 36.3."]}, "run_times": {"this_property": ["r²SCAN single point with band energies, 7 runs (18 atoms, 90 k-points): from 19 s (bands at 45 k-points) to 89 s (bands at 826 k-points) on 16 vCPUs, summing to 5.4 min.", "BoltzTraP2, band interpolation and Boltzmann transport, 4 runs (18 atoms, 10 bands): from 2 s (301 irreducible k-points) to 5 s (826 irreducible k-points) on 4 vCPUs (Intel Xeon), summing to 13 s.", "Together these used 87 vCPU-minutes."]}}